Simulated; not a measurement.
{"fragment": "H", "formula": "H", "covered_by": "O*, 18 in the cell, or 16.7 a nm²", "face": "RuAl(100)", "about": "Part of a network of reactions for the thermal atomic layer deposition of RuAl on itself. The slab was cut from the crystal at rev-vdW-DF2's lattice (a = 2.993 Å), and is 8.8 Å thick, with its lowest 57% of atoms held and Al outermost. In rev-vdW-DF2 it had the lowest surface energy of 8 endings of 5 low-index faces that aren't polar, each in its smallest cell, at chemical potentials midway between those of the film's equilibria with its two neighbouring solids. In rev-vdW-DF2's tests of this slab with Cl, CO and an adatom, a finer k-mesh than the energies' moved an energy of adsorption by up to 0.02 eV (0.9%), a wider cell (where the site was the same) by 0.02 eV (0.9%), and more held layers by 0.02 eV (1.2%), where the percentages are of those energies' mean size.", "method": "Plane-wave PAW DFT in our DFT code. rev-vdW-DF2 made the structures and vibrations, from starts that learned potentials proposed, and r²SCAN+rVV10, optB88-vdW and RPBE are single points on those structures. optB88-vdW is close kin to rev-vdW-DF2, so their agreement shows little. RPBE has no dispersion, so it binds large fragments too weakly, to the slab and to each other. A star marks what is adsorbed. Energies are electronic, with no zero-point energy unless they say so. PET-MAD ran with D3 dispersion. The slab is Al48Ru36, with its lowest 48 atoms held, in a cell of 1.07 nm² by 25 Å, with a dipole correction. Its k-mesh is 2×2 shifted for structures and 3×3 for energies, which are extrapolated from a Gaussian smearing of 0.2 eV. Each energy had a search for lower electronic states. rev-vdW-DF2's also tested for a magnet, and the other methods have spin only where it found one. In a bond or a structure the slab's atoms are marked (s) and the layer's (l), and z is from the slab's highest atom under the layer alone. Atoms count as bonded within 1.22 times the sum of their covalent radii plus 0.1 Å, and hollows of different stacking aren't told apart. Wavenumbers are with the slab held still, so by the reduced mass the stretch of a bond to one of its atoms is too low, by up to about half where that atom is much the lighter. The layer is held still too, so the stretch of a heavy atom's bond to one of its light atoms can be several times too low. The layer's copies are spectators, and whatever the equation names is added to them. Every structure has that same count, which stay whole on the slab but are arranged anew, and its energy is taken against the layer alone, as its own search arranged it, which needn't be the lowest way. What is added can squeeze the spectators into the rest of a small cell, which can cost more than on a wide face at this coverage. Only a metal atom that is added, bare or in a complex, may bond to spectators, and not if one of its ligands is their like. Any other bond to one counts as another species, and so as another step. Whether such a layer would form, or last at a process's temperature, isn't tested here.", "the_layer_alone_in_rev-vdW-DF2": {"copies_by_their_bonds": {"O to 2 Al and 2 Ru": 6, "O to 2 Al": 6, "O to 3 Al and 1 Ru": 6}, "copies_under_a_slab_atom": 6, "it_rebuilds_the_face": "It moves atoms of the slab by up to about 1.1 Å."}, "known_errors": ["Against 9 binding energies of H, O and small molecules on Ru, Rh and Ir, derived from measurements, the mean absolute error was 0.33 eV (29% of the mean size) in rev-vdW-DF2, 0.49 (43%) in r²SCAN+rVV10, 0.33 (29%) in optB88-vdW and 0.29 (25%) in RPBE. In rev-vdW-DF2, all of them were too strong. RPBE's error is mostly that of NH₃ and two alkanes, which it binds too weakly or not at all. In rev-vdW-DF2, 7 differences between them of over 0.2 eV (0.61 on average) were 25% off, and 100% had the right sign. So rev-vdW-DF2 missed our pass mark (0.2 eV and 25%, with differences under 50% off and 85% right in sign). Trends between faces are barely tested. No measured case had a halogen, a precursor or a large ligand, or was on Mo or a compound.", "That check is of clean faces. Among spectators only two values were checked, water's binding among O on Ru and CO's barrier to burning among O on Rh (with 0.44 of a layer, against the measured 0.5), and the mean absolute error was 0.18 eV (20% of the mean size) in rev-vdW-DF2, 0.33 (37%) in r²SCAN+rVV10, 0.18 (21%) in optB88-vdW and 0.27 (30%) in RPBE. These are too few for a pass.", "A lower arrangement may exist. A fragment that is no step's reactant has seldom had such a start.", "Of 161 random states and tops on covered faces, a search twice as long from another seed found one lower by over 0.1 eV for 29 (18%), by 1.12 eV at most, and only a higher one for 25. It found one for 1 of the 2 that had none.", "In 14 random cases with no spin in the narrower cells, VASP's r²SCAN+rVV10 gave the saddles' heights over their two ends within 0.008 eV of this program's on average (1.0% of their mean size), and 0.04 eV at worst."], "search": "The learned potential PET-MAD relaxed 124 starts, and then 64 changes to the lowest. Some were set aside, as two spectators came within bonding distance (41 starts); it bonded to a spectator (30 starts); one of the slab's atoms left its site (16 starts). Another learned potential relaxed the lowest again. DFT relaxed 5 of the proposed structures.", "reaction": "0.5 H2(g) → H*", "its_energy_eV": {"covered": {"r²SCAN+rVV10": -0.36, "optB88-vdW": -0.24, "RPBE": -0.17, "signs": "agree"}, "clean": {"rev-vdW-DF2": -0.19, "r²SCAN+rVV10": -0.1, "optB88-vdW": -0.25, "RPBE": -0.16}}, "rise_from_the_clean_face_eV": {"r²SCAN+rVV10": -0.26, "optB88-vdW": 0.01, "RPBE": -0.01, "signs": "too near zero to tell"}, "in_rev-vdW-DF2": {"bonded": "H to 2 Ru", "bonded_on_the_clean_face": "H to 1 Al", "bonds_to_the_slab_Å": {"H1–Ru(s)": [1.76, 1.81]}, "bader_charge_e": -0.32, "work_function_eV": {"the_layer_alone": 5.91, "with_it": 5.66}, "wavenumbers_cm-1": "531 1065 1314", "to_the_nearest_spectators_Å": ["H1–O(l) 2.47", "H1–O(l) 2.62", "H1–O(l) 2.75"], "structure_Å": "H1 0.00 0.00 -1.50; Ru(s) -1.49 0.63 -2.19; Ru(s) 1.21 -1.08 -2.30; O(l) 0.18 -1.30 0.59; O(l) 1.46 1.91 -0.46; O(l) -0.65 0.99 0.99"}, "notes_on_the_results": {"doubts": ["H*, with the layer, moves an atom of the slab by about 1.76 Å, so it doesn't simply lie on the face as that was cut."]}, "run_times": ["a search for a fragment's layers with the learned potential PET-MAD (109 atoms): 3,048 s on 16 vCPUs (AMD EPYC).", "anneals by molecular dynamics, and relaxations with a learned potential, and not DFT (102 atoms): 70 s on one shared H100.", "relaxations with a learned potential, and not DFT, 2 runs (102 to 103 atoms): 1 s each on one shared H100.", "rev-vdW-DF2 relaxation of a slab in our DFT code, 7 runs (102 to 103 atoms): 47 to 222 s each on 16 vCPUs (AMD EPYC, Intel Xeon).", "rev-vdW-DF2 single point on a slab in our DFT code, with a search for lower electronic states, 5 runs (102 to 103 atoms): 20 to 577 s each on 16 vCPUs (AMD EPYC, Intel Xeon).", "a search for a fragment's poses with the learned potential PET-MAD (85 atoms): 38 s on 16 vCPUs (AMD EPYC).", "a search for a fragment's poses among spectators with the learned potential PET-MAD (103 atoms): 1,815 s on 16 vCPUs (Intel Xeon).", "a search for spectators' places around a held fragment with the learned potential PET-MAD (103 atoms): 368 s on 16 vCPUs (AMD EPYC).", "r²SCAN+rVV10 single point on a slab in our DFT code, with a search for lower electronic states, 3 runs (102 to 103 atoms): 131 to 304 s each on 16 vCPUs (AMD EPYC, Intel Xeon).", "optB88-vdW single point on a slab in our DFT code, with a search for lower electronic states, 3 runs (102 to 103 atoms): 35 to 60 s each on 16 vCPUs (AMD EPYC, Intel Xeon).", "RPBE single point on a slab in our DFT code, with a search for lower electronic states, 3 runs (102 to 103 atoms): 28 to 103 s each on 16 vCPUs (AMD EPYC, Intel Xeon).", "rev-vdW-DF2 force constants of an adsorbate by finite differences in our DFT code (103 atoms): 92 s on 16 vCPUs (AMD EPYC)."]}